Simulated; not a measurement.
{"property": "core-level binding energies and their shifts (XPS)", "surface": "amorphous InGaZnO₄ with 6.9 OH per nm²", "species": "Si2Cl6 (hexachlorodisilane), after a reaction on the surface. It is split into Cl5Si2 (bonded to the surface's O) and Cl (bonded to the surface's Ga). Within the adsorbate 1 Si–Cl bond opened. Within the slab 1 Ga–O bond opened.", "structure_from": "r²SCAN+rVV10 in our DFT code relaxed it, after a search with a learned potential. That search was for the whole adsorbate and met this product on the way, so other products may lie lower, and the barrier to it wasn't calculated. In that functional it lies at -2.46 eV from the clean slab and the free adsorbate.", "series": ["Core levels of the products of the adsorption of Si2Cl6 on hydroxylated amorphous oxides, changing the oxide"], "slab": "The slab was cut from a glass that the learned potential PET-MAD-S 1.6 quenched from the melt, and that r²SCAN+rVV10 relaxed to zero stress. Its lower part is held, and carries three split water molecules. That potential placed the water, and annealed the slab, and r²SCAN+rVV10 then chose among several forms. Here its cell has 55 O, 12 Zn, 12 In, 12 Ga, 14 H, 2 Si and 6 Cl in all, on 1.16 nm², which makes 0.86 of the added species per nm². This is one patch of 1.2 nm² of one glass, whose sites differ from each other and from other patches'. The clean face is metastable, as a rearranged form of a slab of 105 atoms lies about 0.4 eV lower in r²SCAN+rVV10.", "definition": "A binding energy is the energy that takes one electron out of that atom's core shell, with the other electrons relaxed and the nuclei held, as in the main line of an X-ray photoelectron spectrum (XPS). It counts from the clean face's vacuum level, with the substrate's own lines held where they are on the clean face, as spectra are aligned in practice. A measured spectrum counts from the sample's Fermi level, and so lies several eV lower, so it's the distances between the lines here, the substrate's included, that compare with one. A shift is this line less the other, so that a positive one is a higher binding energy. Its initial-state part is the change in the depth of the shell's Kohn–Sham level without a hole, and its final-state part is the rest, which is negative where the hole is better screened. Satellites, multiplets and vibrations are left out.", "method": "Plane-wave PAW DFT in VASP 6.6.1, in r²SCAN, HSE06 and PBEsol, all on that one structure, with a cutoff of 450 eV, real-space projectors, Gaussian smearing of 0.05 eV, the Γ point, and the Coulomb kernel cut off across the vacuum. The PAW files are O, Zn, In_d, Ga_d, H, Si_GW and Cl_GW. Each energy is the difference of two self-consistent total energies, with and without the hole (ΔSCF). The hole is spherical and has no spin, and the rest of the core is frozen. The runs have no spin. The electron leaves the slab. Our own classical correction turns the thin slab, with a hole in every cell, into a thick solid with one hole. It treats the hole as a charge in a layered dielectric (after Komsa and Pasquarello, Phys. Rev. Lett. 110, 095505, 2013), whose permittivity is the slab's own answer to a field in r²SCAN. With a hole the bands' fillings are held, with few or no empty bands, so VASP's warnings of too few bands and of their order are expected. The energy is minimised until a step gains under 3 meV, or for at most 16 steps (twice, if those still gain over 30), in PBEsol from the ground state's orbitals, and then in each other functional from the last one's. That aims at the state which grows out of the ground state, though where the hole pulls an empty level down, electrons can drift into it. Charges are Bader's, from critic2, and count the hole's own. They're only a rough guide to a shift, since a hole makes its atom's basin swell, and the border between two atoms of one element moves easily. So a species' gain of Bader electrons overstates what the hole draws from the slab, most of all where its atom is bonded to the surface. A bond here is a distance within about 0.4 Å of the sum of two covalent radii.", "scale": "The calculation gives only differences, so each functional is made to match one measured line of each element, which no shift depends on: Si 2p3/2 at 107.1 eV in SiH4 gas (our estimate from the 107.3 eV that Ozaki et al., 2016 give for Si 2p, which we take for the doublet's centre); Cl 2p3/2 at 207.39 eV in HCl gas (as given by Beach, 1985); O 1s at 539.9 eV in H2O gas (as given by Ozaki et al., 2016); Ga 2p3/2 at 1116.4 eV from the Fermi level in gallium (as given by the X-Ray Data Booklet), with HSE06 made to match r²SCAN on GaMe3 gas instead; In 3d5/2 at 443.9 eV from the Fermi level in indium (as given by the X-Ray Data Booklet), with HSE06 made to match r²SCAN on InMe3 gas instead; Zn 2p3/2 at 1021.8 eV from the Fermi level in zinc (as given by the X-Ray Data Booklet), with HSE06 made to match r²SCAN on ZnMe2 gas instead. ", "known_errors": "Our lab check was on OH, water and small molecules on oxides, half of them on TiO₂. r²SCAN missed 14 measured shifts between two lines of one element in one sample by 0.30 eV on average, or 11% of their mean size (HSE06 by 0.31 eV and PBEsol by 0.29 eV), and by 1.1 at most, and had the right sign in 14 of the 14 of 0.2 eV or more. It missed 4 distances between lines of unlike elements by 0.34 eV on average, or 0.16% (HSE06 by 0.26 eV and PBEsol by 0.53 eV), and by 0.5 at most. That met our own marks. It had no case like this one, with such a species on this sort of substrate, so these values' errors may be larger. The scale of Ga, In and Zn is set in a metallic crystal, and carries over to other materials less well. On such scales r²SCAN's binding energies of gases were off from measurements by -0.1 to +0.1 eV for Sn, -1.2 to -0.3 eV for Ti, -1.1 to -0.3 eV for Cr, +0.3 to +0.4 eV for Fe and +0.2 to +0.9 eV for Co (at most 0.3%), and no other element was tested. A distance between such a line and another element's has that error too, and shifts between like compounds should be surer. On the molecules by which we chose the PAW files, r²SCAN's shifts differed on average from those of all-electron PySCF, whose whole core relaxes, by 0.18 eV for Si (7%; 6 molecules; 0.11 eV in the final-state part alone), 0.09 eV for Cl (3%; 7 molecules; 0.03 eV in the final-state part alone), 0.03 eV for O (2%; 8 molecules; 0.05 eV in the final-state part alone), 0.04 eV for Ga (2%; 4 molecules; 0.29 eV in the final-state part alone), 0.04 eV for In (2%; 3 molecules; 0.08 eV in the final-state part alone) and 0.14 eV for Zn (6%; 3 molecules; 0.29 eV in the final-state part alone). In tests on a few insulators and semiconductors, a line moved by 0.03 eV on average and 0.16 at most with the holes twice as far apart, at the same coverage (21 holes, in PBEsol); by 0.03 eV on average and 0.10 at most with a thicker slab (9 holes, in PBEsol); by 0.01 eV on average and 0.08 at most with a finer k-mesh (15 holes, in PBEsol); by 0.03 eV on average and 0.13 at most with a cutoff of 600 eV and exact projectors (9 holes, in r²SCAN). Between our thin slabs of one compound, the distance of the substrate's own lines from each other varies by up to about 0.4 eV (0.7 in SrTiO₃). No shift of a surface species from a free molecule was checked against measurements, and such a one also has the error of the face's vacuum level. The lines are for this coverage, and include the field of the species in the other cells. In three PBEsol tests outside metals, a quarter of the coverage moved a line by 0.14 to 0.37 eV, or 14 to 27% of the species' change to the vacuum level. A line also depends on its structure: bonds 0.02 Å shorter moved one molecule's Hf 4f by 0.22 eV.", "substrate": {"about": "Its own lines are of a hole on one atom near the clean slab's middle, which is only 5 Å under its outermost atoms, moved by their initial-state shifts to the mean of that element's atoms there.", "binding_energy_eV": {"In 3d5/2": {"r²SCAN": 448.97, "HSE06": 449.05, "PBEsol": 448.82}, "Ga 2p3/2": {"r²SCAN": 1121.72, "HSE06": 1121.84, "PBEsol": 1121.49}, "Zn 2p3/2": {"r²SCAN": 1025.85, "HSE06": 1025.97, "PBEsol": 1025.75}, "O 1s": {"r²SCAN": 534.55, "HSE06": 534.54, "PBEsol": 534.64}}, "standard_deviation_of_those_atoms'_levels_in_r²SCAN_eV": {"In": 0.35, "Ga": 0.36, "Zn": 0.21, "O": 0.43}, "electronic_permittivity_in_the_slab's_middle_in_r²SCAN": 4.0, "change_of_the_vacuum_level_from_the_clean_face's_in_r²SCAN_eV": 0.66}, "lines": [{"line": "Si 2p3/2", "atom": "Si1", "which_is": "Si in Cl5Si2, bonded to 2 Cl and Si, and to O of the surface", "atoms_like_it_with_itself": 1, "bond_lengths_ang": {"Cl": [2.05, 2.08], "Si": [2.36], "surface O": [1.61]}, "height_over_the_clean_face's_outermost_heavy_atom_ang": 0.8, "binding_energy_eV": {"r²SCAN": 107.43, "HSE06": 107.58, "PBEsol": 107.25}, "shifts": [{"from": "free Si2Cl6's Si bonded to 3 Cl and Si", "eV": {"r²SCAN": -1.75, "HSE06": -1.71, "PBEsol": -1.8}, "initial-state_part_in_r²SCAN_eV": -0.83, "final-state_part_in_r²SCAN_eV": -0.92}], "in_r²SCAN": {"bader_charge_without_and_with_the_hole_e": [2.35, 1.67], "species'_gain_of_bader_electrons_with_the_hole": 0.3, "correction_for_the_hole's_images_already_included_eV": 3.12}}, {"line": "Cl 2p3/2", "atom": "Cl2", "which_is": "Cl, bonded to Ga of the surface", "atoms_like_it_with_itself": 1, "bond_lengths_ang": {"surface Ga": [2.19]}, "height_over_the_clean_face's_outermost_heavy_atom_ang": 0.9, "binding_energy_eV": {"r²SCAN": 203.52, "HSE06": 203.54, "PBEsol": 203.48}, "shifts": [{"from": "free Si2Cl6's Cl bonded to Si", "eV": {"r²SCAN": -2.94, "HSE06": -2.92, "PBEsol": -2.94}, "initial-state_part_in_r²SCAN_eV": -1.82, "final-state_part_in_r²SCAN_eV": -1.12}], "in_r²SCAN": {"bader_charge_without_and_with_the_hole_e": [-0.63, 0.08], "species'_gain_of_bader_electrons_with_the_hole": 0.24, "correction_for_the_hole's_images_already_included_eV": 3.01}}, {"line": "Si 2p3/2", "atom": "Si3", "which_is": "Si in Cl5Si2, bonded to 3 Cl and Si", "atoms_like_it_with_itself": 1, "bond_lengths_ang": {"Cl": [2.03, 2.04, 2.06], "Si": [2.36]}, "height_over_the_clean_face's_outermost_heavy_atom_ang": 2.6, "binding_energy_eV": {"r²SCAN": 107.83, "HSE06": 107.99, "PBEsol": 107.65}, "shifts": [{"from": "free Si2Cl6's Si bonded to 3 Cl and Si", "eV": {"r²SCAN": -1.35, "HSE06": -1.31, "PBEsol": -1.4}, "initial-state_part_in_r²SCAN_eV": -0.5, "final-state_part_in_r²SCAN_eV": -0.85}], "in_r²SCAN": {"bader_charge_without_and_with_the_hole_e": [2.1, 1.39], "species'_gain_of_bader_electrons_with_the_hole": 0.15, "correction_for_the_hole's_images_already_included_eV": 3.31}}, {"line": "Cl 2p3/2", "atom": "Cl4", "which_is": "Cl in Cl5Si2, bonded to Si", "atoms_like_it_with_itself": 5, "bond_lengths_ang": {"Si": [2.04]}, "height_over_the_clean_face's_outermost_heavy_atom_ang": 3.4, "binding_energy_eV": {"r²SCAN": 205.03, "HSE06": 205.08, "PBEsol": 204.95}, "shifts": [{"from": "free Si2Cl6's Cl bonded to Si", "eV": {"r²SCAN": -1.42, "HSE06": -1.39, "PBEsol": -1.47}, "initial-state_part_in_r²SCAN_eV": -0.65, "final-state_part_in_r²SCAN_eV": -0.77}], "in_r²SCAN": {"bader_charge_without_and_with_the_hole_e": [-0.73, 0.03], "species'_gain_of_bader_electrons_with_the_hole": 0.13, "range_of_the_like_atoms'_initial-state_shifts_from_this_one_eV": [-0.09, 0.22], "correction_for_the_hole's_images_already_included_eV": 3.38}}, {"line": "O 1s", "atom": "O5", "which_is": "surface O bonded to Zn and Ga, and to Si of the species", "atoms_like_it_with_itself": 1, "bond_lengths_ang": {"Zn": [1.96], "Ga": [2.03], "species Si": [1.61]}, "height_over_the_clean_face's_outermost_heavy_atom_ang": -0.5, "binding_energy_eV": {"r²SCAN": 536.45, "HSE06": 536.45, "PBEsol": 536.46}, "shifts": [{"from": "the substrate's own line", "eV": {"r²SCAN": 1.9, "HSE06": 1.91, "PBEsol": 1.81}, "initial-state_part_in_r²SCAN_eV": 1.14, "final-state_part_in_r²SCAN_eV": 0.76}], "in_r²SCAN": {"bader_charge_without_and_with_the_hole_e": [-1.48, -0.89], "correction_for_the_hole's_images_already_included_eV": 2.97}}, {"line": "Ga 2p3/2", "atom": "Ga6", "which_is": "surface Ga bonded to 3 O, and to Cl of the species", "atoms_like_it_with_itself": 1, "bond_lengths_ang": {"O": [1.82, 1.85, 1.89], "species Cl": [2.19]}, "height_over_the_clean_face's_outermost_heavy_atom_ang": -1.3, "binding_energy_eV": {"r²SCAN": 1122.47, "HSE06": 1122.6, "PBEsol": 1122.21}, "shifts": [{"from": "the substrate's own line", "eV": {"r²SCAN": 0.76, "HSE06": 0.76, "PBEsol": 0.72}, "initial-state_part_in_r²SCAN_eV": 0.52, "final-state_part_in_r²SCAN_eV": 0.24}], "in_r²SCAN": {"bader_charge_without_and_with_the_hole_e": [1.82, 2.19], "correction_for_the_hole's_images_already_included_eV": 2.86}}], "agreement_of_the_functionals": {"shifts_whose_sign_they_agree_on": 6, "shifts_whose_sign_they_disagree_on": 0, "their_mean_span": "0.07 eV, or 4% of the shifts' mean size"}, "clean_face's_top_atoms'_binding_energies_in_r²SCAN_eV": ["O bonded to H, Ga and In, 2.7 Å deep: 535.99", "O bonded to H, Ga and In, 0.3 Å deep: 537.20", "Ga bonded to 4 O, 2.0 Å deep: 1121.90", "Ga bonded to 4 O, 2.5 Å deep: 1122.23", "O bonded to H and Ga, 0.0 Å deep: 536.09", "O bonded to H and Ga, 0.4 Å deep: 536.46", "O bonded to H and 2 Zn, 1.8 Å deep: 536.45", "O bonded to H, In and Zn, 0.5 Å deep: 535.83", "Ga bonded to 5 O, 1.8 Å deep: 1122.26"], "structure": {"about": "In Å, with z along the outward normal. The atoms with lines are numbered, and the rest of the species and the slab's nearest atoms follow.", "cell_ang": [[10.829, 0.0, 0.0], [0.318, 10.751, 0.0], [0.0, 0.0, 26.0]], "atoms": ["Si1 0.00 0.00 0.00", "Cl2 -3.87 -0.14 0.03", "Si3 -0.73 -1.38 1.77", "Cl4 0.94 -2.23 2.60", "O5 -0.88 0.08 -1.35", "Ga6 -4.01 -0.51 -2.12", "Cl -1.67 -0.26 3.18", "Cl -2.00 -2.93 1.29", "Cl 1.98 -0.46 -0.44", "Cl 0.10 1.88 0.81", "O -5.70 -1.12 -2.43", "O -3.46 1.06 -2.94", "O -2.66 -1.70 -2.70", "Zn -1.75 1.66 -2.11", "Ga -0.77 -1.40 -2.74", "H -1.00 -2.87 -0.74", "H -5.98 -0.86 -3.32", "H 0.69 0.60 -3.25", "H 2.85 -2.62 -1.50", "O 0.19 -0.08 -3.73", "H -5.45 1.90 -0.68", "O -0.22 -2.55 -1.22", "H 2.27 1.93 -1.81", "H 0.60 4.56 -0.50", "O -4.55 -0.93 -5.16", "Ga -3.32 -3.33 -3.36", "Ga -4.69 2.50 -2.80", "O -2.25 3.22 -1.05", "O 1.90 1.96 -2.70", "O 2.76 -3.39 -2.08", "H -3.09 3.16 -0.57", "O -5.46 2.71 -1.19", "Ga -4.62 0.90 -5.29", "O -5.76 1.78 -4.15"]}, "run_times": ["the ground state of a slab in VASP, in PBEsol and then r²SCAN and then HSE06, with its answer to a field (113 atoms): 1,893 s on 16 vCPUs (AMD EPYC).", "a core hole of a slab in VASP, in PBEsol and then r²SCAN and then HSE06, 6 runs (113 atoms): 873 to 1,443 s each on 16 vCPUs (AMD EPYC, Intel Xeon)."]}